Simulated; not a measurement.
{"formula": "Ba2Pt4GaSn3", "space_group": "P-4m2", "property": "optical response and colour of a metal", "method": {"name": "r²SCAN", "program": "dft", "known_error": "In our tests on 21 metals, its reflectance near 633 nm missed the measured one by 4 percentage points in the median, but by 19 to 28 in copper, TiN and AuAl₂, and in an earlier test by 38 in VN."}, "notes": ["The spectrum is that of independent particles, without local fields or spin–orbit coupling. The free electrons' damping isn't calculated, but taken as 0.1 eV. The transitions between bands are smeared by 0.1 eV, and their lifetimes, which would smooth peaks and dips, are left out.", "A reflectance is a flat surface's at normal incidence, and the colour is that of its mirror reflection in daylight. They and ε are means over polarisations. The film is free-standing and has that mean ε, and the sunlight is AM1.5G. The sphere is far smaller than the wavelength, and a value for a range is a mean over photon energy.", "The lowest plasmon is taken as the first energy at which ε₁ rises through zero with an ε₂ under 2, or under 5 if that zero is sharp. The strongest peak of energy loss can lie far higher. Over 8 eV ε₁ often grazes zero, so the plasmon can be many eV wide, and another zero could have counted. Its energy hasn't been tested against measurement."], "structure": {"cell": {"a": 4.717, "c": 10.6}, "sites": [["Ba", "2g", 0, 0.5, 0.2511], ["Pt", "1a", 0, 0, 0], ["Pt", "1b", 0.5, 0.5, 0], ["Pt", "2g", 0, 0.5, 0.6192], ["Ga", "1c", 0.5, 0.5, 0.5], ["Sn", "1d", 0, 0, 0.5], ["Sn", "2g", 0, 0.5, 0.8767]], "relaxed_in": "r²SCAN", "starting_structure": "a calculated one from the Alexandria database"}, "values": {"unscreened_plasma_energy_of_free_electrons_eV": 4.09, "least_unscreened_plasma_energy_over_polarisations_eV": 2.99, "polarisation_of_plasmon_and_onset": "across c", "lowest_plasmon_eV": 11.75, "interband_onset_eV": null, "reflectance_percent": {"450 nm": 43, "550 nm": 62, "633 nm": 66, "650 nm": 66}, "permittivity_at_633_nm": {"ε1": -9.5, "ε2": 16}, "interband_ε2": {"0.5 eV": 68, "0.75 eV": 52, "1 eV": 37, "1.25 eV": 25, "1.5 eV": 20, "2 eV": 15, "3 eV": 6.7, "5 eV": 6.8}, "plasmonic_quality_−ε1/ε2_at_633_nm": 0.61, "colour_CIELAB": {"L*": 82, "a*": -1, "b*": 16, "C*": 16}, "sunlight_absorbed_by_an_opaque_piece_percent": 37, "daylight_through_a_10_nm_film_percent": 36, "width_of_hyperbolic_range_eV": 0.0, "absorption_of_a_small_sphere_in_water_um2_per_um3": {"400 to 700 nm": 28, "700 to 1350 nm": 5.5}, "mean_interband_ε2_from_800_to_2500_nm": 38}, "ground_state": {"method": "r²SCAN", "program": "dft", "energy_above_hull_meV_per_atom": 39, "magnetic_order": "none"}, "notes_on_the_results": {"notes": ["The free electrons' plasma energy is 4.09 eV (4.5 across c and 3.0 along c). The plasmon is given for light polarised across c, where the crystal conducts best. That polarisation's ε₁ first rises through zero at 3.98 eV, but with an ε₂ of 5.6 that is too damped to count as a plasmon. The lowest zero that is sharp, or has little loss, is the plasmon at 11.75 eV.", "Up to 8 eV, the mean ε₂ of the transitions between bands has a local peak of 7.2 at 5.3 eV. For light polarised across c, the ε₂ of the transitions between bands is already over 1 at 0.3 eV, the lowest energy that is looked at, so no onset is given. A clear window, in which it stays under 1 just above the plasmon, is looked for only where the plasmon lies under 5 eV.", "At 633 nm, depending on the polarisation, it reflects 63% across c and 72% along c, a contrast of 9 points.", "The absorption of a small sphere of it in water has no strong, clear peak between 0.5 and 5 eV. The sphere's plasmon needs ε₁ near −3.5 and a small ε₂.", "From 2.81 eV to 3.97 eV, ε₁ is negative for one polarisation and positive for another, and that is the widest of several such stretches. But to count as hyperbolic it has to be larger in size than ε₂ in both, and no such range is 0.05 eV wide. Within that stretch it comes nearest at 3.14 eV, where ε is −1.6 + 7.4i across c and 1.1 + 5.2i along c."]}, "run_times": {"this_property": ["r²SCAN single point with independent-particle optics (10 atoms, 256 k-points, 128-point k-mesh for the optics, 175 bands, k·p interpolation between the k-points): 2.6 min on 4 vCPUs (AMD EPYC)."]}}